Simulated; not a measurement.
{"formula": "Rb3AgHg2Cl8", "space_group": "P-3m1", "property": "orbital make-up of the electronic states", "method": {"name": "r²SCAN+rVV10, with Löwdin's projections of the states", "program": "our DFT code", "known_error": "In our tests on 61 crystals, our DFT code and VASP agreed within 0.05 eV on a centre and 1 point on a share nine times in ten, but another choice of orbitals often changes a share by 10 to 60% of itself, and typically moves a centre by 0.1 eV, or by 0.3 for an early metal's d and 0.7 for a metal's p."}, "notes": ["Our DFT code projects the states on free atoms' orbitals, made orthogonal by Löwdin's method, and our own script averages over energy, so counts and shares are approximate.", "A shell's centre is the mean energy of the middle 80% of its filled states, over all its element's atoms, and its marks are the means around their 10% and 90% points. Its count includes its share of the bonds, so a formally empty shell has one too.", "Energies are from the valence-band top, and states are counted down to −12 eV, or −17 for Rb 4p, Hg 5d and Cl 3p. A shell may have gaps between its marks, so its centre is a mean and needn't be a level. Weight in a distant band can pull a mark far out, and the centre too.", "The shares of the highest filled and the lowest empty state are means over any states that are degenerate with them. Those within 0.3 eV can differ, since a flatter band nearby can outweigh that state.", "These states are calculated without spin–orbit coupling, which would split Hg 5d and Rb 4p.", "The remaining notes are on the crystal's structure and ground state.", "r²SCAN+rVV10 puts Cu's and Ag's filled d levels too high, so such a compound's gap is typically 1 to 2 eV too narrow, and can close."], "caution": "Some of these results are doubtful; see the notes after them.", "values": {"filled_shells": {"Rb 4p": {"electrons_per_atom": 6.0, "centre_eV": -9.89, "lower_mark_eV": -10.2, "upper_mark_eV": -9.7}, "Ag 4d": {"electrons_per_atom": 9.9, "centre_eV": -2.03, "lower_mark_eV": -3.4, "upper_mark_eV": -0.4}, "Hg 5d": {"electrons_per_atom": 10.0, "centre_eV": -6.09, "lower_mark_eV": -6.4, "upper_mark_eV": -3.9}, "Cl 3p": {"electrons_per_atom": 5.7, "centre_eV": -2.23, "lower_mark_eV": -4.5, "upper_mark_eV": -1.2}}, "shares_within_0.3_eV_of_the_valence_band_top_percent": {"Cl 3p": 53, "Ag 4d": 39, "Hg 5d": 4, "the rest": 4}, "shares_within_0.3_eV_of_the_conduction_band_bottom_percent": {"Cl 3p": 20, "Hg 5d": 1, "the rest": 78}, "shares_of_the_highest_filled_state_percent": {"Cl 3p": 54, "Ag 4d": 39, "Hg 5d": 4, "the rest": 2}, "shares_of_the_lowest_empty_state_percent": {"Cl 3p": 17, "Hg 5d": 1, "the rest": 82}}, "structure": {"cell": {"a": 7.226, "c": 9.462}, "sites": [["Rb", "1a", 0, 0, 0], ["Rb", "2d", "1/3", "2/3", 0.406], ["Ag", "1b", 0, 0, 0.5], ["Hg", "2d", "1/3", "2/3", 0.8248], ["Cl", "2d", "1/3", "2/3", 0.077], ["Cl", "6i", 0.1614, 0.8386, 0.6823]], "relaxed_in": "r²SCAN+rVV10", "starting_structure": "a calculated one from the Alexandria database"}, "ground_state": {"method": "r²SCAN+rVV10", "program": "our DFT code", "energy_above_hull_meV_per_atom": 60, "magnetic_order": "none"}, "notes_on_the_results": {"notes": ["The highest energy at which Rb 4p holds most of the states is −9.70 eV, and the next band begins 3.20 eV above that.", "The rest of the states lies in shells that aren't named, such as most elements' outer s, or in no orbital, as between the atoms. At the conduction-band bottom it is so large that the named shells are a poor description. Most metals' empty p shells aren't projected on, so their neighbours' counts and shares take in part of that weight."]}, "run_times": {"this_property": ["Our DFT code, r²SCAN+rVV10 single point with density of states (14 atoms, 48 k-points, 486-point k-mesh for the density of states): 23 s on 16 vCPUs (Intel Xeon)."]}}